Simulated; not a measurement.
{"formula": "Mg8RuPd2", "space_group": "Immm", "property": "Bader charges", "method": {"name": "r²SCAN, with Bader's analysis of the density", "program": "our DFT code", "known_error": "In our tests on over 100 crystals, our DFT code's and VASP's mean charges of an element differed by 0.01 e in the median, and by about 0.3 e at most, in perchlorates, where our DFT code's match a calculation with all the electrons."}, "notes": ["Sites are numbered by element in the order of the structure's list, and are given only where an element's atoms differ by 0.05 e or more.", "A Bader charge is not an oxidation state: in a salt it's usually smaller, and in an alloy it also counts how the atoms share the space.", "Our own script averages the atoms' charges, and gives any maximum of the density on a bond between two like atoms of a non-metal or metalloid to those atoms.", "Electrons between the atoms, as in an electride, count as an atom's unless the density has a maximum there."], "values": {"mean_charges_e": {"Mg": 1.45, "Ru": -4.86, "Pd": -3.37}, "charges_of_unlike_sites_e": {"Mg1": 1.4, "Mg2": 1.48, "Mg3": 1.46}, "mean_basin_volumes_Å3": {"Mg": 7.1, "Ru": 54.4, "Pd": 43.9}}, "structure": {"cell": {"a": 4.413, "b": 7.381, "c": 12.223}, "sites": [["Mg", "4g", 0, 0.3088, 0], ["Mg", "4i", 0, 0, 0.1389], ["Mg", "8l", 0, 0.2174, 0.3471], ["Ru", "2b", 0, 0.5, 0.5], ["Pd", "4j", 0.5, 0, 0.297]], "relaxed_in": "r²SCAN", "starting_structure": "a calculated one from the Alexandria database"}, "ground_state": {"method": "r²SCAN", "program": "our DFT code", "energy_above_hull_meV_per_atom": 53, "magnetic_order": "none"}, "run_times": {"this_property": ["Our DFT code, r²SCAN single point with Bader charges (11 atoms, 480 k-points): 32 s on 4 vCPUs (AMD EPYC)."]}}